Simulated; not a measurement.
{"formula": "C15H18N2O4", "space_group": "P-1", "property": "orbital make-up of the electronic states", "method": {"name": "r²SCAN+rVV10, with Löwdin's projections of the states", "program": "our DFT code", "known_error": "In our tests on 61 crystals, our DFT code and VASP agreed within 0.05 eV on a centre and 1 point on a share nine times in ten, but another choice of orbitals often changes a share by 10 to 60% of itself, and typically moves a centre by 0.1 eV, or by 0.3 for an early metal's d and 0.7 for a metal's p."}, "notes": ["Our DFT code projects the states on free atoms' orbitals, made orthogonal by Löwdin's method, and our own script averages over energy, so counts and shares are approximate.", "A shell's centre is the mean energy of the middle 80% of its filled states, over all its element's atoms, and its marks are the means around their 10% and 90% points. Its count includes its share of the bonds, so a formally empty shell has one too.", "What a shell has below the lowest energy that is counted, as in the 2s bands of N, O and F, is left out, so its count can be short.", "Energies are from the valence-band top, and states are counted down to −12 eV. A shell may have gaps between its marks, so its centre is a mean and needn't be a level. Weight in a distant band can pull a mark far out, and the centre too.", "The shares of the highest filled and the lowest empty state are means over any states that are degenerate with them. Those within 0.3 eV can differ, since a flatter band nearby can outweigh that state.", "The rest of the states lies in shells that aren't named, such as most elements' outer s, or in no orbital, as between the atoms."], "caution": "The crystal's structure or ground state is in some doubt; see the notes after the results.", "structure": {"cell": {"a": 6.583, "b": 10.736, "c": 10.844, "alpha": 65.45, "beta": 84.1, "gamma": 80.9}, "sites": [["C", "2i", 0.0205, 0.0557, 0.1457], ["C", "2i", 0.025, 0.9113, 0.3722], ["C", "2i", 0.0341, 0.2151, 0.9041], ["C", "2i", 0.0484, 0.1524, 0.4963], ["C", "2i", 0.0603, 0.6791, 0.2088], ["C", "2i", 0.0759, 0.8353, 0.9698], ["C", "2i", 0.1227, 0.7546, 0.5712], ["C", "2i", 0.1334, 0.6588, 0.7166], ["C", "2i", 0.2567, 0.1246, 0.4391], ["C", "2i", 0.2609, 0.6204, 0.1957], ["C", "2i", 0.2708, 0.4701, 0.4308], ["C", "2i", 0.2799, 0.7748, 0.9594], ["C", "2i", 0.3205, 0.3549, 0.0573], ["C", "2i", 0.3491, 0.2071, 0.7763], ["C", "2i", 0.3717, 0.6679, 0.0688], ["H", "2i", 0.0218, 0.3575, 0.6939], ["H", "2i", 0.0166, 0.5885, 0.7452], ["H", "2i", 0.1039, 0.7171, 0.7799], ["H", "2i", 0.1289, 0.4273, 0.4344], ["H", "2i", 0.1758, 0.0109, 0.1287], ["H", "2i", 0.1728, 0.4201, 0.0373], ["H", "2i", 0.24, 0.5546, 0.4642], ["H", "2i", 0.2484, 0.133, 0.3358], ["H", "2i", 0.2841, 0.5974, 0.7384], ["H", "2i", 0.2861, 0.1853, 0.699], ["H", "2i", 0.296, 0.2468, 0.092], ["H", "2i", 0.3612, 0.1958, 0.436], ["H", "2i", 0.3259, 0.0203, 0.5009], ["H", "2i", 0.3603, 0.8157, 0.8615], ["H", "2i", 0.3841, 0.3893, 0.4936], ["H", "2i", 0.3568, 0.3176, 0.7415], ["H", "2i", 0.3978, 0.3687, 0.1346], ["H", "2i", 0.5023, 0.1508, 0.7988], ["O", "2i", 0.2254, 0.8601, 0.361], ["O", "2i", 0.2305, 0.1573, 0.9008], ["O", "2i", 0.3644, 0.5169, 0.2971], ["O", "2i", 0.4352, 0.3987, 0.9317], ["N", "2i", 0.0726, 0.9875, 0.7351], ["N", "2i", 0.2862, 0.7606, 0.4887]], "relaxed_in": "r²SCAN+rVV10", "starting_structure": "a measured one from the Crystallography Open Database"}, "values": {"filled_shells": {"C 2p": {"electrons_per_atom": 2.7, "centre_eV": -5.81, "lower_mark_eV": -9.6, "upper_mark_eV": -2.1}, "H 1s": {"electrons_per_atom": 0.7, "centre_eV": -5.87, "lower_mark_eV": -9.5, "upper_mark_eV": -3.2}, "O 2p": {"electrons_per_atom": 4.1, "centre_eV": -5.38, "lower_mark_eV": -9.0, "upper_mark_eV": -1.9}, "N 2p": {"electrons_per_atom": 3.4, "centre_eV": -4.16, "lower_mark_eV": -9.6, "upper_mark_eV": -1.2}}, "shares_within_0.3_eV_of_the_valence_band_top_percent": {"C 2p": 53, "O 2p": 25, "N 2p": 16, "H 1s": 4, "the rest": 1}, "shares_within_0.3_eV_of_the_conduction_band_bottom_percent": {"C 2p": 67, "N 2p": 19, "O 2p": 8, "H 1s": 2, "the rest": 3}, "shares_of_the_highest_filled_state_percent": {"C 2p": 54, "O 2p": 24, "N 2p": 18, "H 1s": 3, "the rest": 1}, "shares_of_the_lowest_empty_state_percent": {"C 2p": 67, "N 2p": 20, "O 2p": 8, "H 1s": 2, "the rest": 3}}, "ground_state": {"method": "r²SCAN+rVV10", "program": "our DFT code", "energy_above_hull_meV_per_atom": 263, "magnetic_order": "none"}, "notes_on_the_results": {"notes": ["The remaining notes are on the crystal's structure and ground state.", "In our tests on crystals of molecules, so narrow a gap in r²SCAN+rVV10 was typically 25 to 40% narrower than HSE06's, which may itself be too narrow."]}, "run_times": {"this_property": ["Our DFT code, r²SCAN+rVV10 single point with density of states (78 atoms, 36 k-points, 324-point k-mesh for the density of states): 4.3 min on 16 vCPUs (Intel Xeon)."]}}